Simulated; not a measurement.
{"formula": "BaS", "space_group": "Fm-3m", "property": "relaxed structure and ground state", "method": {"name": "PBEsol", "program": "VASP 6.6.1", "in_general": "The crystal is relaxed with density functional theory in VASP, a plane-wave PAW code, using PBEsol, a GGA functional, with spin. DFT starts from a learned potential's guess (PET-MAD or PET-OMat) where that lies near the starting structure, and from the starting structure too where the guess goes far. A few collinear magnetic orders are tried wherever a moment survives, and the relaxation keeps the starting symmetry unless such an order lowers it. All this is at 0 K, for perfectly ordered crystals, without zero-point energy, spin–orbit coupling, a Hubbard U or long-range dispersion forces. VASP gives the energies, forces and stresses, and our own optimiser moves the atoms and the cell, with the stress corrected for the finite cutoff."}, "structure": {"cell": {"a": 6.332}, "sites": [["Ba", "4a", 0, 0, 0], ["S", "4b", 0.5, 0.5, 0.5]], "relaxed_in": "PBEsol", "starting_structure": "a measured one from the Crystallography Open Database", "before_relaxation": {"space_group": "Fm-3m", "cell": {"a": 6.388}, "sites": [["Ba", "4a", 0, 0, 0], ["S", "4b", 0.5, 0.5, 0.5]]}}, "values": {"volume_Å3_per_atom": 31.74, "density_g_per_cm3": 4.43, "formation_energy_eV_per_atom": -2.144, "band_gap_eV": 2.04, "least_direct_gap_eV": 2.13, "magnetic_order": "none"}, "measured": ["Measured at an unlisted temperature: a = 6.388 Å (Wyckoff, Crystal Structures, volume 1, 1963; COD 9008600). The relaxed volume is 2.6% smaller."], "notes_on_the_results": {"notes": ["Relaxed BaS: space group Fm-3m, 2 atoms in the primitive cell, 31.74 Å³ per atom, 4.43 g/cm³", "Neighbours: Ba has 6 S at 3.17 Å [BaS₆ octahedron]. S has 6 Ba at 3.17 Å.", "Formation energy: −2.144 eV per atom, from bcc Ba (space group Im-3m) and orthorhombic S₈ (space group Fddd).", "Magnetism: no moments survive from a start with parallel spins.", "Band gap (PBEsol): 2.04 eV, indirect, from Γ to X. The least direct gap is 2.13 eV, at X."]}, "run_times": {"this_calculation": ["VASP, PBEsol single point, 2 runs (2 atoms): 8 s (4×4×4 k-mesh, spin-polarised, light settings) and 10 s (7×7×7 k-mesh) on 16 vCPUs.", "The learned potential PET-OMat, finite-difference Hessian to precondition DFT's relaxation (2 atoms): 12 s on 4 vCPUs (AMD EPYC).", "VASP, PBEsol relaxation (2 atoms, 4×4×4 k-mesh, 3 steps): 13 s on 16 vCPUs (AMD EPYC).", "VASP, PBEsol single point with band energies (2 atoms, 5×5×5 k-mesh, bands at 66 k-points): 13 s on 16 vCPUs (AMD EPYC).", "Together these used 13 vCPU-minutes."]}}